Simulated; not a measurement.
{"conductor": "IrAl (CsCl type)", "grain_boundary": "asymmetric 52.2° boundary (5 -11 3)/(-5 -9 7) (Σ31)", "series": ["Asymmetric high-angle grain boundaries in IrAl (CsCl type)", "The asymmetric 52.2° boundary (5 -11 3)/(-5 -9 7) (Σ31) in cubic conductors"], "method_of_the_energies": "Plane-wave PAW DFT in our DFT code, at 0 K, without vibrations or spin–orbit coupling. The periodic cell has 256 atoms, and two boundaries about 16 Å apart, which an inversion makes alike. r²SCAN relaxed its atoms (to 0.015 eV/Å, on a coarser mesh, and without the program's test for saddles) and its third vector. The energies are single points on a mesh of 18 k-points in the whole zone, in a single layer along the normal, with a Gaussian smearing of 0.15 eV extrapolated to none, and with the search for lower electronic states on. Those in PBEsol and RPBE are on r²SCAN's structures, scaled evenly to each method's own bulk volume. The plane waves fade out smoothly around 570 eV in r²SCAN, 450 eV in PBEsol and 450 eV in RPBE. The boundary's energy is the excess over the perfect crystal, on the same k-points in the plane, so that much of their error cancels.", "method_of_the_resistance": "Landauer transmission at zero bias between two semi-infinite perfect crystals, from plane-wave PAW DFT in our DFT code, in r²SCAN, PBEsol, LAK (the meta-GGA of Lebeda, Aschebrock and Kümmel) and PBEsol+SOC (with spin–orbit coupling), all on one structure. The junction's potential comes from a slab of 379 atoms, with about 15 Å or more of each crystal, k-points that span 38 Å or more, a Gaussian smearing of 0.1 eV and no search for lower electronic states. Each crystal's potential comes from a bulk run of its own. The plane waves fade out smoothly around 570 eV in r²SCAN, 330 eV in PBEsol, 570 eV in LAK and 330 eV in PBEsol+SOC. The conductance per area, G, is averaged over the electrons' energies at 300 K, with the atoms at rest, and is summed over 44 inequivalent k-points in r²SCAN, on a fixed mesh of 14×6. With G₁ and G₂ the perfect crystals' ballistic conductances, the specific resistance is 1/G − (1/G₁ + 1/G₂)/2, a formula that takes the arriving electrons' directions to be randomised. 1 fΩ m² is 10⁻¹⁵ Ω m². The junction is one boundary of the periodic cell, cut midway to the next on each side, and not relaxed again. The program's second, refined self-consistent run was left out.", "structure_found_by": "Learned potentials only proposed the structures. 4 independent searches, and one more from their best, made 14,917 trials on the learned NEP89 and PET-MAD-XS, many with annealing, that varied the grains' slide and the boundary's number of atoms, and exchanged unlike atoms, at the crystal's own composition. The learned PET-MAD ranked the best, and another learned potential annealed the lowest again. r²SCAN relaxed 16 candidates, and this is the lowest that ended soundly, as the relaxation's mesh ranked them. No larger repeat was tried, and the search kept the boundary to a layer about 10 Å thick.", "tests": "These tests began from our usual meshes, which have a single layer of k-points along the normal. We tested one randomly drawn high-angle boundary in each of nine conductors, in r²SCAN. Grains about 1.7 times as thick changed the energy by at most 3%. Outside MoSi2, they changed the resistance by 4% in Cu and by under 2% in the rest. In six, 18 Å of each crystal in place of 11, and a finer sum over k-points, each changed the resistance by under 1%. MoSi2's changed by 7% with a longer slab and by 2% with a finer sum. Searches twice as long, from other seeds, changed the energy by at most 1.9% for eight boundaries in elemental metals and eight in compounds, but two of their resistances by 5 and 9%. For one boundary each in CoAl, RhAl, IrAl, NiSi and NiSi2, 22 Å of each crystal in place of 15 changed the resistance by at most 0.4%, though a crystal's potential had strayed by up to 0.5 eV. On 15 ordered grain boundaries in 11 conductors, 25 Å of each crystal in the slab changed the resistance by at most 0.5%. As a second code, SIESTA with TBtrans repeated 21 of our smaller general boundaries and faults in PBEsol, on the same structures and by the same formula. Of those, 9 had guests, and all were drawn at random. Our DFT code's whole resistance differed from SIESTA's by a median 0.9%, and by at most 19%.", "lab_check": "We found no usable measurement of the resistance of a boundary or fault in such a compound. On elemental metals' clean boundaries this method missed its lab check, as in earlier studies, since real polycrystals resisted up to several times as much. These energies haven't been compared with measurements.", "geometry": {"chosen": "At random, from the boundaries with unlike planes on the two sides that fit a small periodic cell, are turned by over 15° and lie over 10° from a symmetric one, leaving out those near Σ3 to Σ11. It stands for a general boundary, but isn't a draw from a real film's.", "lower grain": {"plane": "(5 -11 3)", "along_x": "[-1 -1 -2]"}, "upper grain": {"plane": "(-5 -9 7)", "along_x": "[-1 -1 -2]"}, "disorientation_deg": 52.2, "that_smallest_equivalent_rotation's_axis_from_the_boundary's_normal_deg": 90, "sigma": 31, "largest_strain_of_either_grain_in_the_plane_percent": 0.0, "r²SCAN_lattice_constants_A": [2.994, 2.994, 2.994]}, "doubts": ["Some of these results are doubtful; see the notes after them."], "energy_J_m2": {"r²SCAN": 1.56, "PBEsol": 1.49, "RPBE": 1.3}, "resistance": {"r²SCAN": {"specific_resistance_fOhm_m2": 10.1, "conductance_per_fOhm_m2": 0.07522, "perfect_crystal's_ballistic_conductance_per_fOhm_m2": {"lower grain": 0.313, "upper grain": 0.308}, "percent_of_channels_reflected": {"lower grain": 76.0, "upper grain": 75.6}, "percent_that_must_reflect_for_want_of_a_channel_at_the_same_wavevector_of_this_cell": {"lower grain": 8.0, "upper grain": 6.0}, "change_in_the_resistance_on_every_other_k_point_percent": -5.5}, "PBEsol": {"specific_resistance_fOhm_m2": 8.99, "conductance_per_fOhm_m2": 0.08289, "perfect_crystal's_ballistic_conductance_per_fOhm_m2": {"lower grain": 0.329, "upper grain": 0.323}, "percent_of_channels_reflected": {"lower grain": 74.8, "upper grain": 74.3}, "percent_that_must_reflect_for_want_of_a_channel_at_the_same_wavevector_of_this_cell": {"lower grain": 9.0, "upper grain": 8.0}, "change_in_the_resistance_on_every_other_k_point_percent": -0.3}, "LAK": {"specific_resistance_fOhm_m2": 11.8, "conductance_per_fOhm_m2": 0.06518, "perfect_crystal's_ballistic_conductance_per_fOhm_m2": {"lower grain": 0.283, "upper grain": 0.285}, "percent_of_channels_reflected": {"lower grain": 77.0, "upper grain": 77.1}, "percent_that_must_reflect_for_want_of_a_channel_at_the_same_wavevector_of_this_cell": {"lower grain": 8.0, "upper grain": 8.0}, "change_in_the_resistance_on_every_other_k_point_percent": -10.5}, "PBEsol+SOC": {"specific_resistance_fOhm_m2": 9.57, "conductance_per_fOhm_m2": 0.0779, "perfect_crystal's_ballistic_conductance_per_fOhm_m2": {"lower grain": 0.308, "upper grain": 0.303}, "percent_of_channels_reflected": {"lower grain": 74.7, "upper grain": 74.3}, "percent_that_must_reflect_for_want_of_a_channel_at_the_same_wavevector_of_this_cell": {"lower grain": 9.0, "upper grain": 8.0}, "change_in_the_resistance_on_every_other_k_point_percent": 0.2}}, "its_range_across_methods_as_percent_of_their_mean": 28.0, "resistivity_that_one_such_boundary_across_a_line_every_10_nm_would_add_uOhm_cm": {"r²SCAN": 101, "PBEsol": 89.9, "LAK": 118, "PBEsol+SOC": 95.7}, "resistance_over_that_of_a_wall_that_scatters_every_electron_at_random": {"r²SCAN": 3.1, "PBEsol": 2.9, "LAK": 3.4, "PBEsol+SOC": 2.9}, "copper_by_the_same_methods": {"of": "the same boundary", "specific_resistance_fOhm_m2": {"r²SCAN": 0.193, "PBEsol": 0.193, "LAK": 0.199}, "this_one's_over_that": {"r²SCAN": 52, "PBEsol": 47, "LAK": 59}}, "another_form_of_this_boundary": {"about": "In r²SCAN, the next form, as the relaxation's mesh ranked them.", "energy_J_m2": 1.6, "specific_resistance_fOhm_m2": 8.32}, "the_boundary": {"about": "In r²SCAN, against the perfect crystal with as many atoms. An atom is disturbed if its dozen or so nearest neighbours lie, as a root mean square, over 0.26 Å from their places on either side, where one of the wrong element counts as missing.", "repeat's_area_A2": 111.6, "excess_volume_A3_per_A2": 0.47, "disturbed_atoms_per_nm2": 43.9, "thickness_of_their_layer_A": 8.9, "change_in_pairs_within_2.79_A_per_nm2": {"Al–Al": 5.4, "Al–Ir": -29.6, "Ir–Ir": 3.6}, "shortest_distances_A": {"Al–Al": {"here": 2.6, "in_the_bulk": 2.99}, "Al–Ir": {"here": 2.38, "in_the_bulk": 2.59}, "Ir–Ir": {"here": 2.65, "in_the_bulk": 2.99}}, "roomiest_hole's_distance_to_its_atoms_A": {"here": 2.2, "in_the_bulk": 1.67}}, "structure": {"repeat_in_the_plane_A": [[7.3328, 0.0, 0.0], [1.2221, 15.2154, 0.0]], "lower_crystal": {"fills_the_heights_below_A": -0.06, "vectors_A": [[7.3328, 0.0, 0.0], [1.2221, 15.2154, 0.0], [-3.6664, -5.5953, 0.2405]], "atoms_A": [["Ir", 6.722, 6.822, 0.361], ["Al", 4.277, 7.608, 0.0]]}, "atoms_between_A": [["Al", 4.277, 7.608, 0.0], ["Ir", 3.057, 12.421, 0.092], ["Al", 0.608, 2.016, 0.261], ["Ir", 6.723, 6.827, 0.361], ["Al", 5.508, 11.626, 0.453], ["Ir", 3.059, 1.224, 0.613], ["Al", 1.833, 6.04, 0.75], ["Ir", 7.953, 10.841, 0.822], ["Al", 5.506, 0.433, 0.976], ["Ir", 4.286, 5.246, 1.107], ["Al", 3.067, 10.051, 1.186], ["Ir", 1.843, 14.863, 1.311], ["Al", 6.736, 4.47, 1.46], ["Ir", 5.507, 9.285, 1.526], ["Al", 4.298, 14.079, 1.678], ["Ir", 1.836, 3.676, 1.814], ["Al", 7.947, 8.483, 1.944], ["Ir", 6.746, 13.28, 2.019], ["Al", 4.289, 2.887, 2.202], ["Ir", 3.068, 7.709, 2.275], ["Al", 1.863, 12.499, 2.394], ["Ir", 6.736, 2.092, 2.544], ["Al", 5.526, 6.93, 2.662], ["Ir", 4.303, 11.724, 2.717], ["Al", 1.848, 1.306, 2.905], ["Ir", 0.61, 6.133, 3.002], ["Al", 6.752, 10.916, 3.141], ["Ir", 4.314, 0.505, 3.248], ["Al", 3.072, 5.352, 3.402], ["Ir", 1.874, 10.144, 3.458], ["Al", 7.977, 14.941, 3.623], ["Ir", 5.536, 4.55, 3.721], ["Al", 4.335, 9.372, 3.864], ["Ir", 3.092, 14.177, 3.936], ["Al", 0.618, 3.751, 4.132], ["Ir", 6.769, 8.572, 4.221], ["Al", 5.55, 13.366, 4.33], ["Ir", 3.069, 2.919, 4.423], ["Al", 1.851, 7.828, 4.642], ["Ir", 8.016, 12.584, 4.651], ["Ir", 4.327, 7.036, 4.875], ["Al", 5.518, 2.183, 4.885], ["Al", 3.124, 11.786, 5.037], ["Ir", 0.638, 1.381, 5.2], ["Ir", 5.587, 11.048, 5.377], ["Al", 6.822, 6.305, 5.461], ["Ir", 1.84, 5.396, 5.559], ["Al", 3.069, 0.576, 5.604], ["Al", 8.056, 10.214, 5.795], ["Ir", 6.782, 14.996, 5.882], ["Al", 4.332, 4.613, 5.911], ["Ir", 3.356, 9.545, 6.188], ["Al", 1.918, 14.204, 6.275], ["Ir", 6.725, 3.823, 6.42], ["Ir", 4.32, 13.425, 6.557], ["Al", 5.855, 8.866, 6.8], ["Al", 1.75, 2.968, 6.887], ["Al", 6.826, 12.655, 6.964], ["Al", 2.847, 7.151, 6.985], ["Ir", 4.284, 2.162, 7.116], ["Ir", 1.999, 11.84, 7.292], ["Ir", 5.36, 6.376, 7.477], ["Al", 6.7, 1.407, 7.55], ["Ir", 1.897, 0.603, 7.944], ["Ir", 3.092, 4.609, 7.967], ["Ir", 1.304, 9.185, 7.997], ["Al", 5.574, 14.952, 8.195], ["Ir", 4.936, 11.32, 8.21], ["Al", 7.54, 7.017, 8.324], ["Ir", 8.159, 14.248, 8.512], ["Al", 5.458, 3.853, 8.647], ["Al", 3.755, 9.12, 8.708], ["Al", 7.405, 11.201, 9.036], ["Al", 3.436, 13.366, 9.122], ["Ir", 2.578, 6.899, 9.359], ["Ir", 6.189, 8.951, 9.523], ["Al", 3.01, 2.295, 9.557], ["Al", 1.288, 4.716, 9.622], ["Ir", 0.235, 2.518, 9.622], ["Ir", 2.547, 11.069, 9.936], ["Al", 5.077, 6.692, 9.964], ["Al", 6.062, 0.498, 10.174], ["Ir", 6.054, 13.271, 10.264], ["Al", 1.32, 8.845, 10.448], ["Ir", 3.816, 4.613, 10.516], ["Al", 4.981, 10.957, 10.711], ["Ir", 1.246, 0.106, 10.76], ["Ir", 7.449, 6.617, 10.902], ["Al", 1.235, 13.083, 10.971], ["Al", 6.268, 4.363, 11.158], ["Ir", 3.785, 8.684, 11.283], ["Ir", 4.91, 2.188, 11.449], ["Al", 4.878, 15.172, 11.522], ["Ir", 7.416, 10.773, 11.612], ["Al", 2.575, 6.444, 11.771], ["Ir", 3.705, 12.863, 11.99], ["Al", 6.21, 8.518, 12.065], ["Ir", 1.317, 4.223, 12.085], ["Al", 7.432, 1.981, 12.153], ["Al", 2.54, 10.607, 12.442], ["Ir", 7.375, 14.915, 12.538], ["Ir", 5.027, 6.271, 12.561], ["Al", 6.15, 12.684, 12.793], ["Al", 3.758, 4.002, 12.879], ["Ir", 1.333, 8.352, 12.98], ["Ir", 2.504, 1.769, 13.075], ["Al", 2.507, 14.739, 13.27], ["Ir", 4.988, 10.418, 13.316], ["Al", 7.457, 6.067, 13.365], ["Ir", 1.278, 12.478, 13.696], ["Ir", 6.211, 3.83, 13.7], ["Al", 3.792, 8.151, 13.78], ["Al", 4.958, 1.582, 13.874], ["Al", 7.421, 10.23, 14.16], ["Ir", 4.954, 14.531, 14.177], ["Ir", 2.563, 5.902, 14.227], ["Al", 1.321, 3.623, 14.51], ["Al", 3.73, 12.299, 14.526], ["Ir", 6.229, 7.968, 14.633], ["Ir", 7.406, 1.378, 14.729], ["Al", 7.398, 14.345, 15.016], ["Ir", 2.545, 10.037, 15.016], ["Al", 5.022, 5.701, 15.032], ["Ir", 3.772, 3.453, 15.346], ["Ir", 6.182, 12.09, 15.407], ["Al", 1.339, 7.77, 15.494], ["Al", 2.522, 1.198, 15.532], ["Al", 4.985, 9.838, 15.862], ["Ir", 7.456, 5.522, 15.882]], "upper_crystal": {"fills_the_heights_above_A": 15.922, "vectors_A": [[-7.3328, 0.0, 0.0], [-1.2221, -15.2154, 0.0], [1.2221, -6.577, 0.2405]], "atoms_A": [["Ir", 7.43, 9.641, 16.704], ["Al", 4.985, 9.838, 15.862]]}}, "notes_on_the_results": {"doubts": ["Atoms in the middle between the two boundaries lie up to 0.2 Å from the crystal's sites, so the junction is strained where it meets the perfect crystals, and a longer cell may give other values.", "In r²SCAN another form, within 0.04 J/m² of this one, resists 17% less.", "In r²SCAN, PBEsol, LAK and PBEsol+SOC: a crystal's potential in the slab strays from its bulk's by over 0.15 eV somewhere, so the slab may be too short."]}, "run_times": ["r²SCAN relaxation of the bulk, in our DFT code (2 atoms): 7 s on 16 vCPUs (AMD EPYC).", "search for the boundary's low forms, on the learned potentials NEP89, PET-MAD-XS and PET-MAD, 5 runs: 6,213 to 6,254 s each on 32 vCPUs (AMD EPYC, Intel Xeon).", "anneals by molecular dynamics, and relaxations with a learned potential, and not DFT, 3 runs (252 to 262 atoms): 627 to 771 s each on one shared H100.", "r²SCAN relaxation of a form of the boundary, in our DFT code, 16 runs (248 to 274 atoms): 14 to 26 s each on one H100.", "r²SCAN single points of the grains' perfect crystals, in our DFT code, 2 runs (2 atoms): 15 to 16 s each on one H100.", "r²SCAN single point of the bicrystal, in our DFT code, 2 runs (252 to 256 atoms): 109 to 111 s each on one H100.", "PBEsol relaxation of the bulk, in our DFT code (2 atoms): 7 s on one H200.", "PBEsol single point of the bicrystal, in our DFT code (256 atoms): 45 s on one H100.", "PBEsol single points of the grains' perfect crystals, in our DFT code (2 atoms): 12 s on one H100.", "RPBE relaxation of the bulk, in our DFT code (2 atoms): 13 s on one H200.", "RPBE single point of the bicrystal, in our DFT code (256 atoms): 47 s on one H100.", "RPBE single points of the grains' perfect crystals, in our DFT code (2 atoms): 18 s on one H100.", "r²SCAN transmission in our DFT code, 2 runs (377 to 379 atoms): 299 to 310 s each on one H100.", "PBEsol transmission in our DFT code (379 atoms): 194 s on one H100.", "LAK transmission in our DFT code (379 atoms): 324 s on one H100.", "PBEsol+SOC transmission in our DFT code (379 atoms): 1,279 s on one H100."]}